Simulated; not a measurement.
{"formula": "TlMgAlCl6", "space_group": "P312", "property": "orbital make-up of the electronic states", "method": {"name": "r²SCAN+rVV10, with Löwdin's projections of the states", "program": "our DFT code", "known_error": "In our tests on 61 crystals, our DFT code and VASP agreed within 0.05 eV on a centre and 1 point on a share nine times in ten, but another choice of orbitals often changes a share by 10 to 60% of itself, and typically moves a centre by 0.1 eV, or by 0.3 for an early metal's d and 0.7 for a metal's p."}, "notes": ["Our DFT code projects the states on free atoms' orbitals, made orthogonal by Löwdin's method, and our own script averages over energy, so counts and shares are approximate.", "A shell's centre is the mean energy of the middle 80% of its filled states, over all its element's atoms, and its marks are the means around their 10% and 90% points. Its count includes its share of the bonds, so a formally empty shell has one too.", "Energies are from the valence-band top, and states are counted down to −17 eV. A shell may have gaps between its marks, so its centre is a mean and needn't be a level. Weight in a distant band can pull a mark far out, and the centre too.", "The shares of the highest filled and the lowest empty state are means over any states that are degenerate with them. Those within 0.3 eV can differ, since a flatter band nearby can outweigh that state.", "The rest of the states lies in shells that aren't named, such as most elements' outer s, or in no orbital, as between the atoms. Most metals' empty p shells aren't projected on, so their neighbours' counts and shares take in part of that weight.", "These states are calculated without spin–orbit coupling, which would split Tl 6p.", "The remaining notes are on the crystal's structure and ground state.", "Without spin–orbit coupling, the gap in r²SCAN+rVV10 of a halide of Tl or Pb is typically about 10% too narrow.", "With spin–orbit coupling a gap in r²SCAN+rVV10 is usually too narrow, so it needn't be nearer the real one than the gap without."], "values": {"filled_shells": {"Tl 6s": {"electrons_per_atom": 2.0, "centre_eV": -2.66, "lower_mark_eV": -4.6, "upper_mark_eV": -0.3}, "Tl 6p": {"electrons_per_atom": 0.7, "centre_eV": null, "lower_mark_eV": null, "upper_mark_eV": -1.4}, "Al 3p": {"electrons_per_atom": 1.6, "centre_eV": null, "lower_mark_eV": null, "upper_mark_eV": -2.9}, "Cl 3p": {"electrons_per_atom": 5.5, "centre_eV": -2.02, "lower_mark_eV": -4.0, "upper_mark_eV": -0.8}}, "shares_within_0.3_eV_of_the_valence_band_top_percent": {"Cl 3p": 65, "Tl 6s": 32, "Al 3p": 1, "the rest": 2}, "shares_within_0.3_eV_of_the_conduction_band_bottom_percent": {"Tl 6p": 59, "Cl 3p": 10, "Al 3p": 1, "the rest": 30}, "shares_of_the_highest_filled_state_percent": {"Cl 3p": 66, "Tl 6s": 33, "the rest": 1}, "shares_of_the_lowest_empty_state_percent": {"Tl 6p": 53, "Cl 3p": 11, "the rest": 36}}, "structure": {"cell": {"a": 6.27, "c": 7.025}, "sites": [["Tl", "1a", 0, 0, 0], ["Mg", "1d", "1/3", "2/3", 0.5], ["Al", "1f", "2/3", "1/3", 0.5], ["Cl", "6l", 0.3773, 0.0186, 0.6931]], "relaxed_in": "r²SCAN+rVV10", "starting_structure": "a calculated one from the Alexandria database"}, "ground_state": {"method": "r²SCAN+rVV10", "program": "our DFT code", "energy_above_hull_meV_per_atom": 53, "magnetic_order": "none"}, "notes_on_the_results": {"notes": ["Part of Tl 6p lies far down, among the s bands, which pull its lower mark down to −14.5 eV, and can pull its centre too, which comes out at −4.85 eV, so neither is given as a value.", "Part of Al 3p lies far down, among the s bands, which pull its lower mark down to −14.5 eV, and can pull its centre too, which comes out at −8.47 eV, so neither is given as a value."]}, "run_times": {"this_property": ["Our DFT code, r²SCAN+rVV10 single point with density of states (9 atoms, 100 k-points, 800-point k-mesh for the density of states): 18 s on 16 vCPUs (Intel Xeon)."]}}